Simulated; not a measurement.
{"formula": "Na2BO2(OH)", "space_group": "Pnma", "property": "band gap", "method": {"name": "HSE06, without phonons or spin–orbit coupling, but for the values that name the coupling", "program": "dft"}, "structure": {"cell": {"a": 8.583, "b": 3.459, "c": 9.826}, "sites": [["Na", "4c", 0.0704, 0.25, 0.1038], ["Na", "4c", 0.1732, 0.25, 0.4457], ["H", "4c", 0.4018, 0.25, 0.7713], ["B", "4c", 0.1366, 0.25, 0.7403], ["O", "4c", 0.1286, 0.25, 0.8782], ["O", "4c", 0.2698, 0.25, 0.6664], ["O", "4c", 0.4943, 0.25, 0.8373]], "relaxed_in": "r²SCAN", "starting_structure": "a measured one from the Crystallography Open Database"}, "values": {"band_gap_eV": 5.73, "gap_type": "direct", "valence_top_at": "Γ", "conduction_bottom_at": "Γ", "least_direct_gap_eV": 5.73, "band_gap_with_spin_orbit_eV": 5.73}, "ground_state": {"method": "r²SCAN", "program": "dft", "energy_above_hull_meV_per_atom": 0, "band_gap_eV": 4.6, "magnetic_order": "none"}, "notes_on_the_results": {"notes": ["Spin–orbit coupling doesn't change the gap in r²SCAN on this structure, and so is taken not to change HSE06's."], "on_the_method": {"known_error": "In our tests on crystals other than halides to which it gave 4 to 6 eV, HSE06 missed 14 measured band gaps by 0.4 eV on average, nearly always too narrow, and 28 edges of absorption by as much, either way."}}, "run_times": {"this_property": ["HSE06 single point with band energies (28 atoms, 24 k-points, bands at 4 k-points): 19 s on 16 vCPUs (AMD EPYC).", "r²SCAN+SOC single point with band energies (28 atoms, 32 k-points, with a search for the band edges over many further k-points): 14 s on 16 vCPUs (AMD EPYC).", "Together these used 8.8 vCPU-minutes.", "Of these, the runs added for a study of the band edges with spin–orbit coupling (methods run: r²SCAN+SOC) used 3.7 vCPU-minutes.", "A calculation may also rest on runs that weren't added for it."]}}